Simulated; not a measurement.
{"formula": "NaCaNi", "space_group": "P-3m1", "property": "relaxed structure and formation energy", "method": {"name": "r²SCAN", "program": "dft", "known_error": "On magnetic metals in our tests, it missed measured formation enthalpies by 0.08 eV per atom and volumes by 2% on average. Its competing phases and elements may have used any of our builds. Put on one zero, their energies agreed within 0.13 meV per atom in nine of ten, but about one magnetic run in fifty ended in another state."}, "notes": ["A learned potential took the relaxation's first steps, and DFT finished it. No distortion of lower symmetry was looked for, except any that an order of spins or orbitals brings, so the crystal may be unstable against one.", "The hull is built from a list of measured and predicted phases of these elements, in the same method. Most of those were relaxed by a learned potential and then loosely by DFT, which in a few left the potential's cell as it was.", "In our tests the cohesive energies of 22 transition metals missed by 0.4 eV per atom on average, and a compound carries its elements' errors in proportion.", "The states at the Fermi level are averaged over about 0.1 eV.", "Our list of phases has no other structure of this formula, so none was compared."], "caution": "Some of these results are doubtful; see the notes after them.", "structure": {"cell": {"a": 3.944, "c": 13.284}, "sites": [["Na", "2d", "1/3", "2/3", 0.1138], ["Ca", "2c", 0, 0, 0.3602], ["Ni", "2d", "1/3", "2/3", 0.4996]], "relaxed_in": "r²SCAN", "before_relaxation": {"source": "a calculated one from the Alexandria database", "space_group": "P-3m1", "cell": {"a": 3.977, "c": 13.172}, "sites": [["Na", "2d", "1/3", "2/3", 0.1141], ["Ca", "2c", 0, 0, 0.358], ["Ni", "2d", "1/3", "2/3", 0.4997]]}}, "values": {"formation_energy_eV_per_atom": -0.07, "energy_above_hull_meV_per_atom": 6, "cohesive_energy_eV_per_atom": 2.67, "band_gap_eV": 0.0, "states_at_fermi_level_per_eV_per_atom": 0.51, "unenhanced_sommerfeld_coefficient_mJ_per_K2_per_mol_of_atoms": 1.21, "density_g_per_cm3": 2.26, "volume_Å3_per_atom": 29.83, "magnetic_order": "ferromagnetic", "kind_of_order_is_decided_in_this_method": false, "net_moment_μB_per_formula_unit": 0.17, "dimensions_of_bonding": 3, "is_polar": false, "nearest_neighbours_Å": {"Ni–Ni": 2.28, "Ca–Ni": 2.94, "Na–Na": 3.79}, "neighbours": {"Na": "9 Na (3 at 3.79 and 6 at 3.94 Å) and 3 Ca at 3.99 Å [cuboctahedron]", "Ca": "6 Ni at 2.94 Å, 7 Ca (1 at 3.72 and 6 at 3.94 Å) and 3 Na at 3.99 Å", "Ni": "3 Ni at 2.28 Å and 6 Ca at 2.94 Å"}, "lowest_mixture_of_other_formulas": [{"formula": "CaNi", "space_group": "R-3m", "share_of_atoms": 0.667, "formation_energy_eV_per_atom": -0.114, "structure_is_from": "Alexandria"}, {"formula": "Na", "share_of_atoms": 0.333}], "energy_above_that_mixture_meV_per_atom": 6}, "notes_on_the_results": {"notes": ["The formation energy is relative to bcc Na, fcc Ca and ferromagnetic fcc Ni.", "The relaxed crystal is itself among the listed phases, one from Alexandria.", "The magnetic order is undecided, since the lowest states are too close to rank with confidence. DFT often gives a metal weak moments that the real one lacks, so this one's may not be real."]}, "run_times": {"relaxation_and_ground_state": ["The learned potential PET-OMat, first guess at the structure, which DFT may not use (6 atoms): 12 s on 4 vCPUs (AMD EPYC).", "r²SCAN single point, 8 runs: from 5 s (6 atoms, 72 k-points, spin-polarised) to 15 s (6 atoms, 225 k-points, spin-polarised, light settings) on 4 vCPUs (AMD EPYC), summing to 73 s.", "r²SCAN single point, 4 runs (12 atoms, spin-polarised, light settings): from 5 s (144 k-points) to 17 s (150 k-points) on 16 vCPUs, summing to 47 s.", "r²SCAN relaxation, 3 runs (spin-polarised): from 10 s (6 atoms, 225 k-points, 6 steps) to 15 s (12 atoms, 338 k-points, 3 steps) on 16 vCPUs (AMD EPYC), summing to 38 s.", "r²SCAN single point with band energies (6 atoms, 676 k-points, bands at 178 k-points, spin-polarised): 47 s on 16 vCPUs (Intel Xeon).", "Together these used 41 vCPU-minutes."]}}